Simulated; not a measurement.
{"formula": "Sr2Au3Ge5", "space_group": "Ibam", "property": "orbital make-up of the electronic states", "method": {"name": "r²SCAN, with Löwdin's projections of the states", "program": "our DFT code", "known_error": "In our tests on 61 crystals, our DFT code and VASP agreed within 0.05 eV on a centre and 1 point on a share nine times in ten, but another choice of orbitals often changes a share by 10 to 60% of itself, and typically moves a centre by 0.1 eV, or by 0.3 for an early metal's d and 0.7 for a metal's p."}, "notes": ["Our DFT code projects the states on free atoms' orbitals, made orthogonal by Löwdin's method, and our own script averages over energy, so counts and shares are approximate.", "A shell's centre is the mean energy of the middle 80% of its filled states, over all its element's atoms, and its marks are the means around their 10% and 90% points. Its count includes its share of the bonds, so a formally empty shell has one too.", "Energies are from the Fermi level, and states are counted down to −12 eV, or −17 for Ge 4s and Ge 4p. A shell may have gaps between its marks, so its centre is a mean and needn't be a level. Weight in a distant band can pull a mark far out, and the centre too.", "Densities of states are of both spins, and are converged to about 5%, except beside narrow peaks and in dips. Those at the Fermi level are averaged over about 0.1 eV, so beside a steep edge they take in its tail.", "The rest of the states lies in shells that aren't named, such as most elements' outer s, or in no orbital, as between the atoms. Most metals' empty p shells aren't projected on, so their neighbours' counts and shares take in part of that weight.", "The empty d shell of Sr is projected on for the shares, and not for the counts.", "The d shell of Sr is wide enough to take in part of the neighbours' states, so its weight at the Fermi level can be too high.", "These states are calculated without spin–orbit coupling, which would split Au 5d."], "structure": {"cell": {"a": 10.604, "b": 12.72, "c": 6.413}, "sites": [["Sr", "8j", 0.2451, 0.3782, 0], ["Au", "4a", 0, 0, 0.25], ["Au", "8j", 0.127, 0.6318, 0], ["Ge", "4b", 0.5, 0, 0.25], ["Ge", "8g", 0, 0.2429, 0.25], ["Ge", "8j", 0.1339, 0.1227, 0]], "relaxed_in": "r²SCAN", "starting_structure": "a calculated one from the Alexandria database"}, "values": {"filled_shells": {"Au 5d": {"electrons_per_atom": 9.6, "centre_eV": -5.26, "lower_mark_eV": -6.4, "upper_mark_eV": -3.6}, "Ge 4s": {"electrons_per_atom": 1.6, "centre_eV": -8.52, "lower_mark_eV": -11.5, "upper_mark_eV": -2.5}, "Ge 4p": {"electrons_per_atom": 3.0, "centre_eV": -3.47, "lower_mark_eV": -7.7, "upper_mark_eV": -0.7}}, "states_at_the_fermi_level_per_eV_per_atom": 0.3, "mean_states_per_eV_per_atom_in_ranges_from_the_fermi_level": {"−1.5 to 0 eV": 0.37, "−0.3 to 0 eV": 0.36, "0 to 0.3 eV": 0.31, "0 to 1.5 eV": 0.28}, "shares_at_the_fermi_level_percent": {"Ge 4p": 56, "Sr 4d": 14, "Au 5d": 10, "Ge 4s": 9, "the rest": 11}, "states_at_the_fermi_level_per_eV_per_atom_of_its_element": {"Sr 4d": 0.21, "Au 5d": 0.1, "Ge 4s": 0.052, "Ge 4p": 0.34}}, "ground_state": {"method": "r²SCAN", "program": "our DFT code", "energy_above_hull_meV_per_atom": 29, "magnetic_order": "none"}, "notes_on_the_results": {"notes": ["Within 1.5 eV of the Fermi level the density of states, per eV and atom and averaged over about 0.1 eV, is highest (0.44) at −1.30 eV. Within 1.5 eV of the Fermi level it is lowest (0.24) at +1.05 eV."]}, "run_times": {"this_property": ["Our DFT code, r²SCAN single point with density of states, 2 runs (20 atoms, 7×7×7 k-mesh, 12×12×12 k-mesh for the density of states): 2.9 to 5.6 min each on 16 vCPUs (Intel Xeon).", "Of these, the runs added for the analysis of the shells (methods run: r²SCAN) used 89 vCPU-minutes.", "Of these, the runs added for the analysis of the Fermi level (methods run: r²SCAN) used 46 vCPU-minutes.", "A calculation may also rest on runs that weren't added for it."]}}